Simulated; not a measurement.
{"material": "amorphous Ti₀.₆Sn₀.₄O₂ on GaN", "family": "amorphous insulators on GaN and silicon carbide", "design": {"channel": "GaN", "host": "Ti", "guest": "Sn", "share": 0.4, "nitrogen": 0}, "what": "one periodic stack of amorphous Ti₀.₆Sn₀.₄O₂ and GaN(0001), with two interfaces", "formula": "Ga120Sn15Ti22H18N120O83", "method": "Quenched from the melt with the learned potential PET-MAD, and partly relaxed in r²SCAN with the channel's inner planes held. The barriers use this stack's line-up, HSE06 edges for the channel, and dielectric-dependent PBE0 edges for the vibrating glass. The channel is two mirrored halves, whose backs are capped with hydrogen and face each other across a gap.", "check_against_measurements": {"summary": "Barriers for holes were compared with 18 photoemission values from three groups, mostly of simple oxides on GaN. A change of insulator within one group's values was 0.63 eV off, against 1.03 eV for predicting no change, but among the metal oxides alone it was hardly better than predicting no change. Barriers for electrons failed the same check (1.6 eV off, no better than no change), and oxynitrides, the interface's own dipole and the other properties are unchecked.", "properties": {"barrier for holes": {"bar": "missed, with an error in a change of 0.63 eV, where 0.5 was allowed and predicting no change gives 1.03", "least_change_taken_as_resolved": "0.65 eV"}}, "failed": {"barrier for electrons": "an error in a change of 1.63 eV, against a bar of 0.50 and 1.60 for predicting no change"}}, "known_limit": "Against 12 measured cases on GaN and SiC, ten of this method's conduction edges were within about 0.8 eV, as often high as low. MgO's was about 3 eV too low, and that of an oxide of Al and Ti 1.5 eV too high. So a change in the barrier for electrons between insulators was no better than predicting none.", "caveats": ["By our own rule, a cell is partly crystallised if its cations' strongest Bragg peak is over half a perfect crystal's. Glassy ones have 0.15 to 0.4 of it, and some lie between.", "The hybrid's gaps of these glasses can miss those of real films by about 2 eV either way. Silica's is 9.9 eV against a measured 8.9 (Afanas'ev and Stesmans, 2000), and MgO's barriers on GaN are 2.3 eV for holes and 0.1 for electrons, against a measured 1.2 and 2.8 (Supardan and colleagues, 2019)."], "against_photoemission": "This very pair wasn't compared. In the check's TiO₂ on GaN, the insulator's conduction edge over the channel's valence edge is 0.53 eV above one group's measured value, and the barrier for holes is 0.34 eV above one group's measured value. This design may miss by another amount.", "quench_ps": 13.8, "partly_crystallised": false, "strongest_bragg_peak_of_the_cations": 0.312, "barriers_ev": {"electrons": 0.674, "holes": 0.846}, "r2scan_gap_at_one_k_point_ev": 2.203, "largest_force_left_ev_angstrom": 0.048, "structure_from_learned_potential": {"lattice_angstrom": [[9.567, 5.524, 0.0], [-9.567, 5.524, 0.0], [0.0, 0.0, 46.959]], "sites_fractional": [["Ga", 0.9967, 0.4991, 0.5913], ["Ga", 0.1608, 0.8335, 0.5982], ["Ga", 0.9985, 0.0008, 0.5971], ["Ga", 0.1673, 0.333, 0.5974], ["Ga", 0.3311, 0.6637, 0.5967], ["Ga", 0.3313, 0.1668, 0.5972], ["Ga", 0.4962, 0.4977, 0.5968], ["Ga", 0.6613, 0.8309, 0.5978], ["Ga", 0.4938, 0.9985, 0.5948], ["Ga", 0.659, 0.3305, 0.5986], ["Ga", 0.8326, 0.6707, 0.6], ["Ga", 0.8244, 0.1601, 0.5991], ["N", 0.1636, 0.6672, 0.5839], ["N", 0.3269, 0.9982, 0.5833], ["N", 0.1648, 0.1664, 0.5834], ["N", 0.3304, 0.4978, 0.5824], ["N", 0.4946, 0.8309, 0.5829], ["N", 0.4962, 0.3316, 0.5829], ["N", 0.6649, 0.6658, 0.5846], ["N", 0.8301, 0.9984, 0.5841], ["N", 0.6637, 0.1676, 0.5837], ["N", 0.8291, 0.4999, 0.5851], ["N", 0.9966, 0.8332, 0.5836], ["N", 0.9945, 0.3291, 0.5853], ["Ga", 0.1681, 0.6686, 0.5417], ["Ga", 0.3322, 0.0, 0.542], ["Ga", 0.1668, 0.1664, 0.5422], ["Ga", 0.3333, 0.4995, 0.5418], ["Ga", 0.4997, 0.8328, 0.5418], ["Ga", 0.4992, 0.3329, 0.5421], ["Ga", 0.6666, 0.6667, 0.5428], ["Ga", 0.8329, 0.9996, 0.5426], ["Ga", 0.6668, 0.1674, 0.5424], ["Ga", 0.8307, 0.5002, 0.5423], ["Ga", 0.9994, 0.8332, 0.5425], ["Ga", 0.9994, 0.3309, 0.5421], ["N", 0.0, 0.5, 0.5286], ["N", 0.1667, 0.8333, 0.5286], ["N", 0.0, 0.0, 0.5286], ["N", 0.1667, 0.3333, 0.5286], ["N", 0.3333, 0.6667, 0.5286], ["N", 0.3333, 0.1667, 0.5286], ["N", 0.5, 0.5, 0.5286], ["N", 0.6667, 0.8333, 0.5286], ["N", 0.5, 0.0, 0.5286], ["N", 0.6667, 0.3333, 0.5286], ["N", 0.8333, 0.6667, 0.5286], ["N", 0.8333, 0.1667, 0.5286], ["Ga", 0.0, 0.5, 0.4869], ["Ga", 0.1667, 0.8333, 0.4869], ["Ga", 0.0, 0.0, 0.4869], ["Ga", 0.1667, 0.3333, 0.4869], ["Ga", 0.3333, 0.6667, 0.4869], ["Ga", 0.3333, 0.1667, 0.4869], ["Ga", 0.5, 0.5, 0.4869], ["Ga", 0.6667, 0.8333, 0.4869], ["Ga", 0.5, 0.0, 0.4869], ["Ga", 0.6667, 0.3333, 0.4869], ["Ga", 0.8333, 0.6667, 0.4869], ["Ga", 0.8333, 0.1667, 0.4869], ["N", 0.1667, 0.6667, 0.4732], ["N", 0.3333, 1.0, 0.4732], ["N", 0.1667, 0.1667, 0.4732], ["N", 0.3333, 0.5, 0.4732], ["N", 0.5, 0.8333, 0.4732], ["N", 0.5, 0.3333, 0.4732], ["N", 0.6667, 0.6667, 0.4732], ["N", 0.8333, 1.0, 0.4732], ["N", 0.6667, 0.1667, 0.4732], ["N", 0.8333, 0.5, 0.4732], ["N", 0.0, 0.8333, 0.4732], ["N", 1.0, 0.3333, 0.4732], ["Ga", 0.1667, 0.6667, 0.4316], ["Ga", 0.3333, 1.0, 0.4316], ["Ga", 0.1667, 0.1667, 0.4316], ["Ga", 0.3333, 0.5, 0.4316], ["Ga", 0.5, 0.8333, 0.4316], ["Ga", 0.5, 0.3333, 0.4316], ["Ga", 0.6667, 0.6667, 0.4316], ["Ga", 0.8333, 1.0, 0.4316], ["Ga", 0.6667, 0.1667, 0.4316], ["Ga", 0.8333, 0.5, 0.4316], ["Ga", 0.0, 0.8333, 0.4316], ["Ga", 1.0, 0.3333, 0.4316], ["N", 0.0, 0.5, 0.4179], ["N", 0.1667, 0.8333, 0.4179], ["N", 0.0, 0.0, 0.4179], ["N", 0.1667, 0.3333, 0.4179], ["N", 0.3333, 0.6667, 0.4179], ["N", 0.3333, 0.1667, 0.4179], ["N", 0.5, 0.5, 0.4179], ["N", 0.6667, 0.8333, 0.4179], ["N", 0.5, 0.0, 0.4179], ["N", 0.6667, 0.3333, 0.4179], ["N", 0.8333, 0.6667, 0.4179], ["N", 0.8333, 0.1667, 0.4179], ["Ga", 0.0, 0.5, 0.3763], ["Ga", 0.1667, 0.8333, 0.3763], ["Ga", 0.0, 0.0, 0.3763], ["Ga", 0.1667, 0.3333, 0.3763], ["Ga", 0.3333, 0.6667, 0.3763], ["Ga", 0.3333, 0.1667, 0.3763], ["Ga", 0.5, 0.5, 0.3763], ["Ga", 0.6667, 0.8333, 0.3763], ["Ga", 0.5, 0.0, 0.3763], ["Ga", 0.6667, 0.3333, 0.3763], ["Ga", 0.8333, 0.6667, 0.3763], ["Ga", 0.8333, 0.1667, 0.3763], ["N", 0.1667, 0.6667, 0.3626], ["N", 0.3333, 1.0, 0.3626], ["N", 0.1667, 0.1667, 0.3626], ["N", 0.3333, 0.5, 0.3626], ["N", 0.5, 0.8333, 0.3626], ["N", 0.5, 0.3333, 0.3626], ["N", 0.6667, 0.6667, 0.3626], ["N", 0.8333, 1.0, 0.3626], ["N", 0.6667, 0.1667, 0.3626], ["N", 0.8333, 0.5, 0.3626], ["N", 0.0, 0.8333, 0.3626], ["N", 1.0, 0.3333, 0.3626], ["H", 0.3333, 1.0, 0.3409], ["H", 0.1667, 0.1667, 0.3409], ["H", 0.3333, 0.5, 0.3409], ["H", 0.5, 0.8333, 0.3409], ["H", 0.6667, 0.6667, 0.3409], ["H", 0.6667, 0.1667, 0.3409], ["H", 0.8333, 0.5, 0.3409], ["H", 0.0, 0.8333, 0.3409], ["H", 1.0, 0.3333, 0.3409], ["Ga", 0.0026, 0.5022, 0.0022], ["Ga", 0.1651, 0.8397, 0.9989], ["Ga", 0.9973, 0.0008, 0.9974], ["Ga", 0.1701, 0.3335, 0.0009], ["Ga", 0.3322, 0.6691, 0.0006], ["Ga", 0.3353, 0.171, 0.9983], ["Ga", 0.5032, 0.504, 0.0008], ["Ga", 0.6649, 0.834, 0.9989], ["Ga", 0.5029, 0.0021, 0.0005], ["Ga", 0.6719, 0.3351, 0.9998], ["Ga", 0.8316, 0.6674, 0.0021], ["Ga", 0.8356, 0.1689, 0.0013], ["N", 0.1675, 0.6734, 0.0133], ["N", 0.3349, 0.0042, 0.0124], ["N", 0.1653, 0.1639, 0.013], ["N", 0.3353, 0.5031, 0.0143], ["N", 0.4986, 0.8337, 0.0138], ["N", 0.5045, 0.3363, 0.013], ["N", 0.6664, 0.6695, 0.0144], ["N", 0.8324, 0.9993, 0.0132], ["N", 0.669, 0.1692, 0.0146], ["N", 0.8358, 0.5012, 0.0147], ["N", 0.998, 0.8364, 0.0135], ["N", 0.0041, 0.3362, 0.0142], ["Ga", 0.1673, 0.6684, 0.0552], ["Ga", 0.3336, 0.0009, 0.0545], ["Ga", 0.1662, 0.1654, 0.0547], ["Ga", 0.3338, 0.5005, 0.0555], ["Ga", 0.5003, 0.8335, 0.0551], ["Ga", 0.5007, 0.3335, 0.0548], ["Ga", 0.6664, 0.6673, 0.0555], ["Ga", 0.8335, 0.9992, 0.0547], ["Ga", 0.667, 0.1672, 0.0555], ["Ga", 0.8332, 0.4997, 0.0558], ["Ga", 0.0001, 0.8345, 0.055], ["Ga", 0.0006, 0.3334, 0.0556], ["N", 0.0, 0.5, 0.0689], ["N", 0.1667, 0.8333, 0.0689], ["N", 0.0, 0.0, 0.0689], ["N", 0.1667, 0.3333, 0.0689], ["N", 0.3333, 0.6667, 0.0689], ["N", 0.3333, 0.1667, 0.0689], ["N", 0.5, 0.5, 0.0689], ["N", 0.6667, 0.8333, 0.0689], ["N", 0.5, 0.0, 0.0689], ["N", 0.6667, 0.3333, 0.0689], ["N", 0.8333, 0.6667, 0.0689], ["N", 0.8333, 0.1667, 0.0689], ["Ga", 0.0, 0.5, 0.1106], ["Ga", 0.1667, 0.8333, 0.1106], ["Ga", 0.0, 0.0, 0.1106], ["Ga", 0.1667, 0.3333, 0.1106], ["Ga", 0.3333, 0.6667, 0.1106], ["Ga", 0.3333, 0.1667, 0.1106], ["Ga", 0.5, 0.5, 0.1106], ["Ga", 0.6667, 0.8333, 0.1106], ["Ga", 0.5, 0.0, 0.1106], ["Ga", 0.6667, 0.3333, 0.1106], ["Ga", 0.8333, 0.6667, 0.1106], ["Ga", 0.8333, 0.1667, 0.1106], ["N", 0.1667, 0.6667, 0.1242], ["N", 0.3333, 1.0, 0.1242], ["N", 0.1667, 0.1667, 0.1242], ["N", 0.3333, 0.5, 0.1242], ["N", 0.5, 0.8333, 0.1242], ["N", 0.5, 0.3333, 0.1242], ["N", 0.6667, 0.6667, 0.1242], ["N", 0.8333, 1.0, 0.1242], ["N", 0.6667, 0.1667, 0.1242], ["N", 0.8333, 0.5, 0.1242], ["N", 0.0, 0.8333, 0.1242], ["N", 1.0, 0.3333, 0.1242], ["Ga", 0.1667, 0.6667, 0.1659], ["Ga", 0.3333, 1.0, 0.1659], ["Ga", 0.1667, 0.1667, 0.1659], ["Ga", 0.3333, 0.5, 0.1659], ["Ga", 0.5, 0.8333, 0.1659], ["Ga", 0.5, 0.3333, 0.1659], ["Ga", 0.6667, 0.6667, 0.1659], ["Ga", 0.8333, 1.0, 0.1659], ["Ga", 0.6667, 0.1667, 0.1659], ["Ga", 0.8333, 0.5, 0.1659], ["Ga", 0.0, 0.8333, 0.1659], ["Ga", 1.0, 0.3333, 0.1659], ["N", 0.0, 0.5, 0.1796], ["N", 0.1667, 0.8333, 0.1796], ["N", 0.0, 0.0, 0.1796], ["N", 0.1667, 0.3333, 0.1796], ["N", 0.3333, 0.6667, 0.1796], ["N", 0.3333, 0.1667, 0.1796], ["N", 0.5, 0.5, 0.1796], ["N", 0.6667, 0.8333, 0.1796], ["N", 0.5, 0.0, 0.1796], ["N", 0.6667, 0.3333, 0.1796], ["N", 0.8333, 0.6667, 0.1796], ["N", 0.8333, 0.1667, 0.1796], ["Ga", 0.0, 0.5, 0.2212], ["Ga", 0.1667, 0.8333, 0.2212], ["Ga", 0.0, 0.0, 0.2212], ["Ga", 0.1667, 0.3333, 0.2212], ["Ga", 0.3333, 0.6667, 0.2212], ["Ga", 0.3333, 0.1667, 0.2212], ["Ga", 0.5, 0.5, 0.2212], ["Ga", 0.6667, 0.8333, 0.2212], ["Ga", 0.5, 0.0, 0.2212], ["Ga", 0.6667, 0.3333, 0.2212], ["Ga", 0.8333, 0.6667, 0.2212], ["Ga", 0.8333, 0.1667, 0.2212], ["N", 0.1667, 0.6667, 0.2349], ["N", 0.3333, 1.0, 0.2349], ["N", 0.1667, 0.1667, 0.2349], ["N", 0.3333, 0.5, 0.2349], ["N", 0.5, 0.8333, 0.2349], ["N", 0.5, 0.3333, 0.2349], ["N", 0.6667, 0.6667, 0.2349], ["N", 0.8333, 1.0, 0.2349], ["N", 0.6667, 0.1667, 0.2349], ["N", 0.8333, 0.5, 0.2349], ["N", 0.0, 0.8333, 0.2349], ["N", 1.0, 0.3333, 0.2349], ["H", 0.3333, 1.0, 0.2566], ["H", 0.1667, 0.1667, 0.2566], ["H", 0.3333, 0.5, 0.2566], ["H", 0.5, 0.8333, 0.2566], ["H", 0.6667, 0.6667, 0.2566], ["H", 0.6667, 0.1667, 0.2566], ["H", 0.8333, 0.5, 0.2566], ["H", 0.0, 0.8333, 0.2566], ["H", 1.0, 0.3333, 0.2566], ["O", 0.478, 0.9887, 0.6342], ["O", 0.2722, 0.9448, 0.7396], ["O", 0.9632, 0.0517, 0.7967], ["Ti", 0.3237, 0.4991, 0.6576], ["O", 0.8024, 0.5843, 0.8658], ["O", 0.1449, 0.8726, 0.961], ["Ti", 0.5136, 0.5342, 0.7109], ["Ti", 0.8583, 0.5234, 0.945], ["O", 0.4624, 0.3847, 0.7327], ["Ti", 0.3131, 0.6677, 0.7069], ["O", 0.1342, 0.2459, 0.7447], ["O", 0.9823, 0.9986, 0.9573], ["Sn", 0.365, 0.4814, 0.8268], ["Sn", 0.6145, 0.3402, 0.8926], ["O", 0.1879, 0.3466, 0.962], ["O", 0.2792, 0.6597, 0.7826], ["O", 0.4901, 0.9428, 0.8625], ["Sn", 0.083, 0.7734, 0.7365], ["O", 0.9454, 0.7472, 0.7045], ["Ti", 0.9847, 0.9023, 0.7968], ["O", 0.631, 0.3397, 0.6364], ["O", 0.7752, 0.4567, 0.8123], ["O", 0.3411, 0.3385, 0.6786], ["Sn", 0.3316, 0.3624, 0.7627], ["O", 0.5434, 0.4877, 0.8358], ["Ti", 0.3347, 0.0404, 0.7768], ["O", 0.9262, 0.9875, 0.9041], ["O", 0.3186, 0.6614, 0.9606], ["O", 0.8476, 0.6857, 0.6382], ["O", 0.3403, 0.079, 0.8532], ["O", 0.3298, 0.5025, 0.9199], ["Ti", 0.1684, 0.9594, 0.867], ["O", 0.6179, 0.4944, 0.6853], ["Sn", 0.076, 0.3834, 0.876], ["O", 0.4555, 0.5504, 0.7854], ["O", 0.7158, 0.341, 0.9608], ["O", 0.23, 0.3765, 0.858], ["O", 0.1729, 0.3239, 0.6362], ["O", 0.4606, 0.1266, 0.6868], ["O", 0.7786, 0.1269, 0.6372], ["O", 0.1544, 0.6575, 0.7184], ["O", 0.1058, 0.5474, 0.9025], ["O", 0.8063, 0.4449, 0.9091], ["O", 0.6358, 0.2685, 0.8559], ["O", 0.4425, 0.0145, 0.8043], ["Ti", 0.0476, 0.8928, 0.9336], ["Ti", 0.8462, 0.0818, 0.7012], ["Sn", 0.0074, 0.2341, 0.7797], ["O", 0.5318, 0.084, 0.7541], ["O", 0.0983, 0.7695, 0.8654], ["O", 0.6383, 0.6808, 0.7331], ["Ti", 0.9674, 0.6146, 0.8835], ["O", 0.4983, 0.516, 0.9608], ["Sn", 0.3199, 0.9812, 0.6602], ["O", 0.5339, 0.0192, 0.9623], ["O", 0.8132, 0.6333, 0.9636], ["O", 0.1639, 0.9367, 0.795], ["O", 0.918, 0.2071, 0.8566], ["O", 0.5814, 0.8648, 0.7815], ["O", 0.1547, 0.8381, 0.6373], ["O", 0.6333, 0.8408, 0.6359], ["Sn", 0.8289, 0.8246, 0.7247], ["Ti", 0.3704, 0.3639, 0.9391], ["O", 0.3303, 0.1584, 0.6372], ["O", 0.805, 0.163, 0.7721], ["Ti", 0.6653, 0.1497, 0.9409], ["O", 0.4425, 0.8056, 0.7325], ["O", 0.8463, 0.9045, 0.6846], ["O", 0.0142, 0.0117, 0.6362], ["O", 0.8457, 0.1742, 0.9624], ["Sn", 0.9693, 0.8405, 0.663], ["O", 0.6517, 0.8213, 0.9603], ["Ti", 0.4443, 0.6996, 0.7663], ["O", 0.9929, 0.3855, 0.8059], ["Ti", 0.7322, 0.5742, 0.8294], ["O", 0.3603, 0.8473, 0.6845], ["O", 0.7513, 0.0801, 0.915], ["O", 0.1696, 0.9881, 0.9052], ["O", 0.4714, 0.4755, 0.6355], ["O", 0.3483, 0.2213, 0.9606], ["O", 0.0104, 0.5112, 0.9615], ["Sn", 0.8225, 0.3242, 0.8316], ["O", 0.8353, 0.0045, 0.7344], ["O", 0.9608, 0.4636, 0.8591], ["O", 0.0438, 0.1834, 0.6905], ["O", 0.9657, 0.8536, 0.7559], ["O", 0.6818, 0.1313, 0.8207], ["Ti", 0.5332, 0.8031, 0.8639], ["O", 0.4476, 0.6281, 0.6837], ["Ti", 0.6276, 0.9809, 0.6526], ["Ti", 0.4988, 0.0782, 0.8415], ["O", 0.5387, 0.7618, 0.9005], ["O", 0.4103, 0.6669, 0.8412], ["O", 0.8971, 0.2626, 0.7114], ["O", 0.3476, 0.547, 0.7345], ["O", 0.0365, 0.9824, 0.8475], ["Ti", 0.6309, 0.0492, 0.7831], ["O", 0.1836, 0.4755, 0.6872], ["O", 0.0172, 0.6443, 0.7699], ["O", 0.3592, 0.2079, 0.7787], ["O", 0.8386, 0.7446, 0.8118], ["O", 0.9685, 0.7036, 0.9187], ["Ti", 0.0895, 0.5407, 0.7799], ["O", 0.039, 0.2854, 0.9149], ["O", 0.3059, 0.6157, 0.634], ["O", 0.0597, 0.4182, 0.7522], ["O", 0.1564, 0.994, 0.6802], ["O", 0.564, 0.1704, 0.914], ["O", 0.71, 0.876, 0.8502], ["Sn", 0.469, 0.9942, 0.7162], ["Ti", 0.9077, 0.1064, 0.9311], ["Sn", 0.169, 0.1705, 0.6613], ["O", 0.2131, 0.3489, 0.7973], ["Sn", 0.1553, 0.483, 0.9388], ["O", 0.4751, 0.3793, 0.9076], ["Ti", 0.0828, 0.3442, 0.7151], ["Sn", 0.8904, 0.0168, 0.864], ["O", 0.652, 0.0132, 0.6922], ["Ti", 0.5156, 0.3612, 0.6604], ["Sn", 0.4907, 0.6841, 0.9386]]}, "structure_after_r2scan": {"lattice_angstrom": [[9.567, 5.524, 0.0], [-9.567, 5.524, 0.0], [0.0, 0.0, 46.959]], "sites_fractional": [["Ga", 0.9979, 0.4984, 0.5918], ["Ga", 0.1624, 0.8323, 0.5983], ["Ga", 0.0004, 0.9998, 0.5974], ["Ga", 0.1687, 0.3311, 0.5976], ["Ga", 0.332, 0.6619, 0.5972], ["Ga", 0.3333, 0.165, 0.5975], ["Ga", 0.4979, 0.4968, 0.5966], ["Ga", 0.6631, 0.8304, 0.5979], ["Ga", 0.4953, 0.9968, 0.5952], ["Ga", 0.661, 0.3294, 0.5985], ["Ga", 0.8343, 0.6695, 0.5999], ["Ga", 0.8262, 0.1596, 0.5991], ["N", 0.1651, 0.6663, 0.5841], ["N", 0.3287, 0.9969, 0.5835], ["N", 0.1669, 0.1652, 0.5835], ["N", 0.3314, 0.4965, 0.5826], ["N", 0.4959, 0.8293, 0.5831], ["N", 0.4973, 0.3304, 0.583], ["N", 0.6664, 0.6652, 0.5847], ["N", 0.8322, 0.998, 0.5842], ["N", 0.6647, 0.1657, 0.5838], ["N", 0.8303, 0.4989, 0.5849], ["N", 0.9986, 0.8324, 0.5837], ["N", 0.9966, 0.3287, 0.5855], ["Ga", 0.1682, 0.6686, 0.5419], ["Ga", 0.3324, 1.0, 0.5421], ["Ga", 0.1671, 0.1662, 0.5423], ["Ga", 0.3334, 0.4994, 0.5419], ["Ga", 0.4998, 0.8326, 0.542], ["Ga", 0.4992, 0.3327, 0.5421], ["Ga", 0.6669, 0.6668, 0.5429], ["Ga", 0.8332, 0.9995, 0.5427], ["Ga", 0.6668, 0.1671, 0.5424], ["Ga", 0.831, 0.5002, 0.5423], ["Ga", 0.9997, 0.8333, 0.5426], ["Ga", 0.9995, 0.3309, 0.5423], ["N", 0.0, 0.5, 0.5286], ["N", 0.1667, 0.8333, 0.5286], ["N", 0.0, 0.0, 0.5286], ["N", 0.1667, 0.3333, 0.5286], ["N", 0.3333, 0.6667, 0.5286], ["N", 0.3333, 0.1667, 0.5286], ["N", 0.5, 0.5, 0.5286], ["N", 0.6667, 0.8333, 0.5286], ["N", 0.5, 0.0, 0.5286], ["N", 0.6667, 0.3333, 0.5286], ["N", 0.8333, 0.6667, 0.5286], ["N", 0.8333, 0.1667, 0.5286], ["Ga", 0.0, 0.5, 0.4869], ["Ga", 0.1667, 0.8333, 0.4869], ["Ga", 0.0, 0.0, 0.4869], ["Ga", 0.1667, 0.3333, 0.4869], ["Ga", 0.3333, 0.6667, 0.4869], ["Ga", 0.3333, 0.1667, 0.4869], ["Ga", 0.5, 0.5, 0.4869], ["Ga", 0.6667, 0.8333, 0.4869], ["Ga", 0.5, 0.0, 0.4869], ["Ga", 0.6667, 0.3333, 0.4869], ["Ga", 0.8333, 0.6667, 0.4869], ["Ga", 0.8333, 0.1667, 0.4869], ["N", 0.1667, 0.6667, 0.4732], ["N", 0.3333, 1.0, 0.4732], ["N", 0.1667, 0.1667, 0.4732], ["N", 0.3333, 0.5, 0.4732], ["N", 0.5, 0.8333, 0.4732], ["N", 0.5, 0.3333, 0.4732], ["N", 0.6667, 0.6667, 0.4732], ["N", 0.8333, 1.0, 0.4732], ["N", 0.6667, 0.1667, 0.4732], ["N", 0.8333, 0.5, 0.4732], ["N", 0.0, 0.8333, 0.4732], ["N", 1.0, 0.3333, 0.4732], ["Ga", 0.1667, 0.6667, 0.4316], ["Ga", 0.3333, 1.0, 0.4316], ["Ga", 0.1667, 0.1667, 0.4316], ["Ga", 0.3333, 0.5, 0.4316], ["Ga", 0.5, 0.8333, 0.4316], ["Ga", 0.5, 0.3333, 0.4316], ["Ga", 0.6667, 0.6667, 0.4316], ["Ga", 0.8333, 1.0, 0.4316], ["Ga", 0.6667, 0.1667, 0.4316], ["Ga", 0.8333, 0.5, 0.4316], ["Ga", 0.0, 0.8333, 0.4316], ["Ga", 1.0, 0.3333, 0.4316], ["N", 0.0, 0.5, 0.4179], ["N", 0.1667, 0.8333, 0.4179], ["N", 0.0, 0.0, 0.4179], ["N", 0.1667, 0.3333, 0.4179], ["N", 0.3333, 0.6667, 0.4179], ["N", 0.3333, 0.1667, 0.4179], ["N", 0.5, 0.5, 0.4179], ["N", 0.6667, 0.8333, 0.4179], ["N", 0.5, 0.0, 0.4179], ["N", 0.6667, 0.3333, 0.4179], ["N", 0.8333, 0.6667, 0.4179], ["N", 0.8333, 0.1667, 0.4179], ["Ga", 0.0, 0.5, 0.3763], ["Ga", 0.1667, 0.8333, 0.3763], ["Ga", 0.0, 0.0, 0.3763], ["Ga", 0.1667, 0.3333, 0.3763], ["Ga", 0.3333, 0.6667, 0.3763], ["Ga", 0.3333, 0.1667, 0.3763], ["Ga", 0.5, 0.5, 0.3763], ["Ga", 0.6667, 0.8333, 0.3763], ["Ga", 0.5, 0.0, 0.3763], ["Ga", 0.6667, 0.3333, 0.3763], ["Ga", 0.8333, 0.6667, 0.3763], ["Ga", 0.8333, 0.1667, 0.3763], ["N", 0.1667, 0.6667, 0.3626], ["N", 0.3333, 1.0, 0.3626], ["N", 0.1667, 0.1667, 0.3626], ["N", 0.3333, 0.5, 0.3626], ["N", 0.5, 0.8333, 0.3626], ["N", 0.5, 0.3333, 0.3626], ["N", 0.6667, 0.6667, 0.3626], ["N", 0.8333, 1.0, 0.3626], ["N", 0.6667, 0.1667, 0.3626], ["N", 0.8333, 0.5, 0.3626], ["N", 0.0, 0.8333, 0.3626], ["N", 1.0, 0.3333, 0.3626], ["H", 0.3333, 1.0, 0.3409], ["H", 0.1667, 0.1667, 0.3409], ["H", 0.3333, 0.5, 0.3409], ["H", 0.5, 0.8333, 0.3409], ["H", 0.6667, 0.6667, 0.3409], ["H", 0.6667, 0.1667, 0.3409], ["H", 0.8333, 0.5, 0.3409], ["H", 0.0, 0.8333, 0.3409], ["H", 1.0, 0.3333, 0.3409], ["Ga", 0.0051, 0.502, 0.0024], ["Ga", 0.1664, 0.8394, 0.9993], ["Ga", 0.9986, 0.0003, 0.9976], ["Ga", 0.1715, 0.3335, 0.0011], ["Ga", 0.3345, 0.6694, 0.0004], ["Ga", 0.3367, 0.1717, 0.998], ["Ga", 0.504, 0.5035, 0.0011], ["Ga", 0.6666, 0.8343, 0.999], ["Ga", 0.5047, 0.0032, 0.9999], ["Ga", 0.673, 0.335, 0.0003], ["Ga", 0.8336, 0.6681, 0.0017], ["Ga", 0.8369, 0.1687, 0.0011], ["N", 0.1698, 0.6735, 0.0133], ["N", 0.3365, 0.0046, 0.0122], ["N", 0.1671, 0.1639, 0.013], ["N", 0.3369, 0.5036, 0.0143], ["N", 0.5003, 0.8349, 0.0136], ["N", 0.5055, 0.3363, 0.0131], ["N", 0.6683, 0.6694, 0.0143], ["N", 0.834, 0.9997, 0.0132], ["N", 0.6706, 0.1691, 0.0145], ["N", 0.8381, 0.502, 0.0146], ["N", 0.9998, 0.8367, 0.0137], ["N", 0.005, 0.3357, 0.0143], ["Ga", 0.1677, 0.6685, 0.0552], ["Ga", 0.334, 0.0011, 0.0544], ["Ga", 0.1664, 0.1653, 0.0547], ["Ga", 0.3339, 0.5007, 0.0555], ["Ga", 0.5004, 0.8337, 0.055], ["Ga", 0.5006, 0.3334, 0.0549], ["Ga", 0.6667, 0.6674, 0.0554], ["Ga", 0.8336, 0.9993, 0.0547], ["Ga", 0.6671, 0.167, 0.0555], ["Ga", 0.8335, 0.5, 0.0557], ["Ga", 0.0001, 0.8345, 0.055], ["Ga", 0.0006, 0.3332, 0.0557], ["N", 0.0, 0.5, 0.0689], ["N", 0.1667, 0.8333, 0.0689], ["N", 0.0, 0.0, 0.0689], ["N", 0.1667, 0.3333, 0.0689], ["N", 0.3333, 0.6667, 0.0689], ["N", 0.3333, 0.1667, 0.0689], ["N", 0.5, 0.5, 0.0689], ["N", 0.6667, 0.8333, 0.0689], ["N", 0.5, 0.0, 0.0689], ["N", 0.6667, 0.3333, 0.0689], ["N", 0.8333, 0.6667, 0.0689], ["N", 0.8333, 0.1667, 0.0689], ["Ga", 0.0, 0.5, 0.1106], ["Ga", 0.1667, 0.8333, 0.1106], ["Ga", 0.0, 0.0, 0.1106], ["Ga", 0.1667, 0.3333, 0.1106], ["Ga", 0.3333, 0.6667, 0.1106], ["Ga", 0.3333, 0.1667, 0.1106], ["Ga", 0.5, 0.5, 0.1106], ["Ga", 0.6667, 0.8333, 0.1106], ["Ga", 0.5, 0.0, 0.1106], ["Ga", 0.6667, 0.3333, 0.1106], ["Ga", 0.8333, 0.6667, 0.1106], ["Ga", 0.8333, 0.1667, 0.1106], ["N", 0.1667, 0.6667, 0.1242], ["N", 0.3333, 1.0, 0.1242], ["N", 0.1667, 0.1667, 0.1242], ["N", 0.3333, 0.5, 0.1242], ["N", 0.5, 0.8333, 0.1242], ["N", 0.5, 0.3333, 0.1242], ["N", 0.6667, 0.6667, 0.1242], ["N", 0.8333, 1.0, 0.1242], ["N", 0.6667, 0.1667, 0.1242], ["N", 0.8333, 0.5, 0.1242], ["N", 0.0, 0.8333, 0.1242], ["N", 1.0, 0.3333, 0.1242], ["Ga", 0.1667, 0.6667, 0.1659], ["Ga", 0.3333, 1.0, 0.1659], ["Ga", 0.1667, 0.1667, 0.1659], ["Ga", 0.3333, 0.5, 0.1659], ["Ga", 0.5, 0.8333, 0.1659], ["Ga", 0.5, 0.3333, 0.1659], ["Ga", 0.6667, 0.6667, 0.1659], ["Ga", 0.8333, 1.0, 0.1659], ["Ga", 0.6667, 0.1667, 0.1659], ["Ga", 0.8333, 0.5, 0.1659], ["Ga", 0.0, 0.8333, 0.1659], ["Ga", 1.0, 0.3333, 0.1659], ["N", 0.0, 0.5, 0.1796], ["N", 0.1667, 0.8333, 0.1796], ["N", 0.0, 0.0, 0.1796], ["N", 0.1667, 0.3333, 0.1796], ["N", 0.3333, 0.6667, 0.1796], ["N", 0.3333, 0.1667, 0.1796], ["N", 0.5, 0.5, 0.1796], ["N", 0.6667, 0.8333, 0.1796], ["N", 0.5, 0.0, 0.1796], ["N", 0.6667, 0.3333, 0.1796], ["N", 0.8333, 0.6667, 0.1796], ["N", 0.8333, 0.1667, 0.1796], ["Ga", 0.0, 0.5, 0.2212], ["Ga", 0.1667, 0.8333, 0.2212], ["Ga", 0.0, 0.0, 0.2212], ["Ga", 0.1667, 0.3333, 0.2212], ["Ga", 0.3333, 0.6667, 0.2212], ["Ga", 0.3333, 0.1667, 0.2212], ["Ga", 0.5, 0.5, 0.2212], ["Ga", 0.6667, 0.8333, 0.2212], ["Ga", 0.5, 0.0, 0.2212], ["Ga", 0.6667, 0.3333, 0.2212], ["Ga", 0.8333, 0.6667, 0.2212], ["Ga", 0.8333, 0.1667, 0.2212], ["N", 0.1667, 0.6667, 0.2349], ["N", 0.3333, 1.0, 0.2349], ["N", 0.1667, 0.1667, 0.2349], ["N", 0.3333, 0.5, 0.2349], ["N", 0.5, 0.8333, 0.2349], ["N", 0.5, 0.3333, 0.2349], ["N", 0.6667, 0.6667, 0.2349], ["N", 0.8333, 1.0, 0.2349], ["N", 0.6667, 0.1667, 0.2349], ["N", 0.8333, 0.5, 0.2349], ["N", 0.0, 0.8333, 0.2349], ["N", 1.0, 0.3333, 0.2349], ["H", 0.3333, 1.0, 0.2566], ["H", 0.1667, 0.1667, 0.2566], ["H", 0.3333, 0.5, 0.2566], ["H", 0.5, 0.8333, 0.2566], ["H", 0.6667, 0.6667, 0.2566], ["H", 0.6667, 0.1667, 0.2566], ["H", 0.8333, 0.5, 0.2566], ["H", 0.0, 0.8333, 0.2566], ["H", 1.0, 0.3333, 0.2566], ["O", 0.4824, 0.9868, 0.6346], ["O", 0.2771, 0.9306, 0.7406], ["O", 0.9729, 0.0367, 0.7974], ["Ti", 0.3277, 0.4959, 0.6572], ["O", 0.79, 0.5471, 0.8681], ["O", 0.1434, 0.8631, 0.961], ["Ti", 0.516, 0.5258, 0.7111], ["Ti", 0.8641, 0.5197, 0.9459], ["O", 0.4693, 0.3771, 0.7331], ["Ti", 0.316, 0.6582, 0.7068], ["O", 0.142, 0.234, 0.7454], ["O", 0.9828, 0.9921, 0.9576], ["Sn", 0.3731, 0.4681, 0.8269], ["Sn", 0.6402, 0.3555, 0.8902], ["O", 0.19, 0.3433, 0.9625], ["O", 0.2818, 0.6453, 0.7831], ["O", 0.496, 0.9269, 0.8636], ["Sn", 0.0875, 0.7603, 0.7367], ["O", 0.9556, 0.7407, 0.7039], ["Ti", 0.9904, 0.8847, 0.7966], ["O", 0.6359, 0.3367, 0.6363], ["O", 0.785, 0.4403, 0.8127], ["O", 0.3478, 0.3344, 0.6786], ["Sn", 0.3383, 0.3464, 0.7635], ["O", 0.5487, 0.4667, 0.8353], ["Ti", 0.3421, 0.0254, 0.7775], ["O", 0.922, 0.9763, 0.9051], ["O", 0.3234, 0.658, 0.9602], ["O", 0.8526, 0.6832, 0.6381], ["O", 0.3456, 0.0616, 0.8546], ["O", 0.3349, 0.496, 0.92], ["Ti", 0.1728, 0.9432, 0.8683], ["O", 0.6231, 0.4915, 0.6852], ["Sn", 0.0837, 0.3715, 0.8761], ["O", 0.4589, 0.5364, 0.7853], ["O", 0.7192, 0.3435, 0.9616], ["O", 0.2416, 0.3702, 0.859], ["O", 0.1793, 0.3203, 0.6365], ["O", 0.4663, 0.1164, 0.6883], ["O", 0.785, 0.1294, 0.6374], ["O", 0.1549, 0.6422, 0.7189], ["O", 0.1167, 0.5431, 0.9019], ["O", 0.8246, 0.4296, 0.911], ["O", 0.6449, 0.2503, 0.8565], ["O", 0.4483, 1.0, 0.8052], ["Ti", 0.0414, 0.88, 0.9346], ["Ti", 0.8534, 0.0719, 0.7018], ["Sn", 0.0171, 0.2204, 0.7807], ["O", 0.5382, 0.0707, 0.7548], ["O", 0.0972, 0.7517, 0.8652], ["O", 0.6436, 0.6729, 0.7329], ["Ti", 0.9788, 0.5985, 0.8851], ["O", 0.5041, 0.5151, 0.9612], ["Sn", 0.3258, 0.9768, 0.661], ["O", 0.536, 0.0259, 0.9617], ["O", 0.8288, 0.6442, 0.963], ["O", 0.1694, 0.9215, 0.7954], ["O", 0.9286, 0.1937, 0.8565], ["O", 0.5845, 0.8501, 0.7819], ["O", 0.1593, 0.8358, 0.6377], ["O", 0.6398, 0.8427, 0.6361], ["Sn", 0.8349, 0.8126, 0.724], ["Ti", 0.3846, 0.3631, 0.9378], ["O", 0.3374, 0.1561, 0.6377], ["O", 0.8145, 0.1462, 0.773], ["Ti", 0.6677, 0.155, 0.94], ["O", 0.4464, 0.7941, 0.7326], ["O", 0.8531, 0.8962, 0.6844], ["O", 0.0213, 0.0095, 0.6364], ["O", 0.8476, 0.1731, 0.9622], ["Sn", 0.9783, 0.8367, 0.6626], ["O", 0.6529, 0.822, 0.9604], ["Ti", 0.4465, 0.6858, 0.7664], ["O", 0.0005, 0.3693, 0.8067], ["Ti", 0.7385, 0.5545, 0.8298], ["O", 0.3597, 0.8379, 0.6852], ["O", 0.7518, 0.0794, 0.9148], ["O", 0.1653, 0.9731, 0.9059], ["O", 0.4769, 0.4765, 0.6354], ["O", 0.3553, 0.2206, 0.9601], ["O", 0.0163, 0.5085, 0.9617], ["Sn", 0.8287, 0.3048, 0.8321], ["O", 0.8433, 0.9925, 0.7347], ["O", 0.965, 0.4465, 0.8597], ["O", 0.0521, 0.1758, 0.6913], ["O", 0.9669, 0.8366, 0.756], ["O", 0.688, 0.112, 0.8213], ["Ti", 0.5433, 0.7904, 0.8642], ["O", 0.4518, 0.6213, 0.6838], ["Ti", 0.6348, 0.9835, 0.6527], ["Ti", 0.5049, 0.0631, 0.8427], ["O", 0.5532, 0.7492, 0.9006], ["O", 0.4222, 0.6542, 0.8413], ["O", 0.9039, 0.2522, 0.7124], ["O", 0.3528, 0.5382, 0.7344], ["O", 0.0452, 0.971, 0.8488], ["Ti", 0.6379, 0.035, 0.7835], ["O", 0.1891, 0.4664, 0.6876], ["O", 0.0202, 0.6311, 0.77], ["O", 0.3702, 0.1949, 0.7791], ["O", 0.8502, 0.7282, 0.8142], ["O", 0.9711, 0.6906, 0.9183], ["Ti", 0.0919, 0.5274, 0.7807], ["O", 0.0422, 0.2793, 0.915], ["O", 0.3076, 0.614, 0.6345], ["O", 0.0668, 0.4053, 0.7533], ["O", 0.1635, 0.991, 0.6806], ["O", 0.5714, 0.1829, 0.9133], ["O", 0.7191, 0.8634, 0.85], ["Sn", 0.4747, 0.983, 0.7168], ["Ti", 0.9053, 0.101, 0.9311], ["Sn", 0.1762, 0.1666, 0.6615], ["O", 0.2209, 0.3279, 0.7987], ["Sn", 0.1604, 0.477, 0.9389], ["O", 0.5038, 0.3942, 0.9083], ["Ti", 0.0895, 0.3351, 0.7158], ["Sn", 0.898, 0.0037, 0.8643], ["O", 0.6592, 0.0059, 0.6925], ["Ti", 0.5215, 0.3625, 0.6596], ["Sn", 0.4963, 0.6785, 0.9389]]}, "definitions": "The barrier for holes is the channel's valence edge less the insulator's, and that for electrons is the insulator's conduction edge less the channel's. By our own rule, the glass's valence edge passes over one filled level for every 20 anions, which in oxides usually puts it 0.2 to 0.7 eV under the highest, and with nitrogen can put it further. Its conduction edge passes over up to as many empty levels that are spread over fewer than ten atoms.", "run_times": ["r²SCAN and HSE06 on the channel's crystal (4 atoms): 11 s on 16 vCPUs (Intel Xeon).", "melt, quench and vibrations of the glass with PET-MAD, 6 runs (105 atoms): 1,969 to 2,118 s each on 4 vCPUs (AMD EPYC).", "r²SCAN relaxation of the glass in the DFT code, 6 runs (105 atoms): 303 to 502 s each on 16 vCPUs (Intel Xeon).", "levels of the glass in the DFT code, once with HSE06 and twice with dielectric-dependent PBE0, 6 runs (105 atoms): 465 to 864 s each on 16 vCPUs (Intel Xeon).", "melt and quench of the insulator on the channel with PET-MAD, 10 runs (288 atoms): 714 to 1,967 s each on 16 vCPUs (AMD EPYC, Intel Xeon).", "r²SCAN relaxation of the stack in the DFT code, 10 runs (378 atoms): 444 to 991 s each on 16 vCPUs (Intel Xeon)."]}